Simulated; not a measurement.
{"formula": "Ga2SbP", "space_group": "I-42d", "property": "point defect", "of": {"defect": "Si on Ga's site"}, "method": {"name": "r²SCAN supercell at one k-point, searched from several starting structures in PBEsol, corrected for its size, and set against HSE06's band edges", "program": "VASP 6.6.1, with our DFT code for the band edges and the permittivity, and pydefect 0.10.1 for the correction"}, "notes": ["The remaining notes are on the crystal's structure and ground state.", "The gap in r²SCAN is typically 20 to 30% too narrow, by our tests.", "With spin–orbit coupling a gap in r²SCAN is usually too narrow, so it needn't be nearer the real one than the gap without."], "caution": "Some of these results are doubtful; see the notes after them.", "values": {"host_band_gap_eV": 1.6, "stable_charges": [1, -1], "further_charges_may_be_stable": true, "transition_levels": [{"charges": "+1/-1", "above_valence_band_eV": 1.51, "below_conduction_band_eV": 0.09}], "formation_energy_with_fermi_level_at_valence_band_top_eV": {"+1": -0.06, "-1": 2.95, "-2": 5.18}, "formation_energy_with_fermi_level_in_mid_gap_eV": 0.74, "growth_for_these_energies": {"favours_the_defect": "most", "chemical_potentials_from_elements_at_0_K_eV": {"Si": 0.0, "Ga": -0.47}, "in_equilibrium_with": ["the phases into which the crystal would decompose, in its place", "elemental Sb", "elemental Si", "solid GaSb from the Materials Project"]}}, "structure": {"cell": {"a": 5.795, "c": 11.494}, "sites": [["Ga", "8d", 0.2872, 0.25, 0.125], ["Sb", "4a", 0, 0, 0], ["P", "4b", 0, 0, 0.5]], "relaxed_in": "r²SCAN", "starting_structure": "a calculated one from the Alexandria database"}, "ground_state": {"method": "r²SCAN", "program": "our DFT code", "energy_above_hull_meV_per_atom": 37, "magnetic_order": "none"}, "notes_on_the_results": {"notes": ["Charges from +1 to −3 were calculated, in a supercell of 48 atoms whose images lie 10.8 Å apart. There, at one mean-value k-point, away from Γ, VASP relaxed 20 defect structures with PBEsol, and then, with r²SCAN, the best at each charge that the defect held. A relaxation stops, often at its first step in the second functional, once it is predicted to gain under 4 meV more in the first or 8 meV in the second, and that gain is counted. One that runs out of steps may have up to 50 meV left. The size correction (after Kumagai and Oba) uses a static permittivity of 14.0.", "Aligned by the mean electrostatic potential, HSE06's valence-band top lies 0.19 eV below r²SCAN's, and its conduction-band bottom 0.19 eV above r²SCAN's, whose gap is 1.21 eV with the supercell's settings. These values leave out spin–orbit coupling, which narrows the ground state's gap by 0.10 eV. Unless it is said below, a deep level stays put while those edges move, so its depth changes by that edge's shift.", "The level (+1/−1) takes more than one electron at once, but there the charge 0 lies 0.08 eV higher by a hydrogen-like estimate, so near that a negative U isn't shown.", "At a charge of +1, it has 2 P at 2.30 Å and 2 Sb at 2.60 Å, where Ga had 2 P at 2.38 Å and 2 Sb at 2.63 Å. At a charge of −1, it has 2 P at 2.32 Å and 1 Sb at 2.61 Å, where Ga had 2 P at 2.38 Å and 2 Sb at 2.63 Å (of which 1 Sb is now 3.63 Å away), and lies 1.3 Å off the site.", "These energies put the crystal 37 meV per atom above its competing phases of other formulas, so it is taken as level with them, which narrows the chemical potentials' range or fixes them.", "These numbers aren't settled, and are only for information. With the Fermi level at the valence-band top, the formation energy came out at 7.29 eV at a charge of −3.", "With the Fermi level less than 0.06 eV above the valence-band top its energy is below zero, so it would form until it had pushed the Fermi level back.", "At a charge of −2, where it isn't stable, the last carriers may be the band's own, which only so small a cell holds near the defect. The level (+1/−1) lies so near the conduction-band bottom that the charge −1 may not be stable. Only the nearest neighbours are listed, so longer bonds may be left out."], "on_the_method": {"known_error": "Twenty donors' levels were 0.15 eV from measured ones on average, but the seven deeper than 0.1 eV were 0.4 off and the worst 1.4; formation energies were 0.5 eV off for Schottky and Frenkel pairs, nearly all in halides, and a like calculation of neutral oxygen vacancies was 0.8 eV off."}}, "run_times": {"this_property": ["Our DFT code, r²SCAN single point (8 atoms, 75 k-points): 10 s on 4 vCPUs (Intel Xeon Platinum 8259CL).", "Our DFT code, HSE06 single point with band energies (8 atoms, 75 k-points, bands at 3 k-points): 62 s on 16 vCPUs (Intel Xeon).", "Our DFT code, r²SCAN single point with band energies (8 atoms, 5×5×5 k-mesh, bands at 4 k-points): 13 s on 4 vCPUs (Intel Xeon Platinum 8259CL).", "Our DFT code, r²SCAN DFPT Γ-point phonons, permittivity and Born charges with their ground state (8 atoms, 147 k-points, 9×9×9 k-mesh for the density and further k-points of its own for the field's response): 66 s on 16 vCPUs (AMD EPYC).", "pydefect, finite-size charge corrections, 21 runs: 2 to 3 s each on 4 vCPUs (Intel Xeon), summing to 45 s.", "Its runs, timed or not, include those on the perfect crystal, and any on an element, but not those behind its hull of competing phases."]}}